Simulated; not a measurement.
{"formula": "LaMnAl11", "space_group": "C2/m", "property": "magnetic moments under pressure", "method": {"name": "r²SCAN, from cells of slightly less and more volume with the shape and atoms relaxed, at 0 K", "program": "dft", "known_error": "In our tests of r²SCAN on three strongly magnetic metals, the net moment's fall with pressure was within 12% of the measured one in two of them, but three times too small in YFe₂, and in 29 crystals whose d ln m/d ln V was 1 or more, another meta-GGA found no magnetic order in half, and typically differed by a factor of two in the rest."}, "notes": ["The remaining notes are on the crystal's structure and ground state.", "r²SCAN can give a metal moments that are too large, or that the real one lacks, and can choose the wrong order."], "values": {"log_moment_slope_with_log_volume": 1.62, "hydrostatic_bulk_modulus_GPa": 82.1}, "structure": {"cell": {"a": 5.222, "b": 12.814, "c": 7.14, "beta": 110.58}, "sites": [["La", "2a", 0, 0, 0], ["Mn", "2d", 0, 0.5, 0.5], ["Al", "2c", 0, 0, 0.5], ["Al", "4e", 0.25, 0.25, 0], ["Al", "8j", 0.1091, 0.3897, 0.2311], ["Al", "8j", 0.1916, 0.1741, 0.361]], "relaxed_in": "r²SCAN", "starting_structure": "a calculated one from the Alexandria database"}, "ground_state": {"method": "r²SCAN", "program": "dft", "energy_above_hull_meV_per_atom": 16, "magnetic_order": "antiferromagnetic"}, "notes_on_the_results": {"notes": ["With 2% less and more volume (steps of 0.02 in ln V), and the shape and atoms relaxed, in the same magnetic order, the pressure changes by +1.72 and −1.57 GPa, which is a bulk modulus of 82.1 GPa. Each 1% of volume changes a by 0.31%, b by 0.26% and c by 0.41%, and the angles too.", "The integral of the spin density's size, which is 0.31 μB per atom, changes by −3.38% when squeezed and by +3.11% when stretched, so d ln m/d ln V is 1.62."]}, "run_times": {"this_property": ["r²SCAN relaxation in a fixed cell, 9 runs (26 atoms, 192 k-points, spin-polarised): from 17 s (1 step) to 56 s (3 steps) on 16 vCPUs (AMD EPYC), summing to 5.8 min."]}}